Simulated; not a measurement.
{"formula": "La2Mg3Zn3Ge3", "space_group": "P-62m", "property": "plasma frequency and Fermi velocity", "method": {"name": "r²SCAN", "program": "The DFT code and BoltzTraP2 26.3.1", "known_error": "In our tests on 28 metals, its plasma frequencies missed the measured ones by 13% in the median and were mostly too high, most of all in the magnets Fe and FeSn, at 1.7 and 2.6 times the measured."}, "notes": ["BoltzTraP2 interpolated the bands from 228 irreducible k-points. The sums over the Fermi surface are at 300 K, without spin–orbit coupling. The plasma frequency is Drude's, unscreened. All electrons are taken to have one mean free path λ, which isn't calculated. Correlations that make electrons heavier are left out."], "caution": "Some of these results are doubtful; see the notes after them.", "values": {"plasma_frequency_eV": 1.07, "rms_fermi_velocity_1e5_m_per_s": 3.29, "resistivity_times_mean_free_path_1e-16_ohm_m2": 163, "lowest_plasma_frequency_eV": 1.01, "highest_plasma_frequency_eV": 1.18, "resistivity_times_mean_free_path_along_best_axis_1e-16_ohm_m2": 140, "resistivity_times_mean_free_path_along_worst_axis_1e-16_ohm_m2": 178}, "structure": {"cell": {"a": 7.947, "c": 4.172}, "sites": [["La", "2c", "1/3", "2/3", 0], ["Mg", "3g", 0.2765, 0, 0.5], ["Zn", "3f", 0.8095, 0, 0], ["Ge", "3g", 0.6161, 0, 0.5]], "relaxed_in": "r²SCAN", "starting_structure": "a calculated one, made by putting other elements into a structure from the Materials Project or the Crystallography Open Database and relaxing it with the learned potential PET-OMat"}, "ground_state": {"method": "r²SCAN", "program": "dft", "energy_above_hull_meV_per_atom": 0, "magnetic_order": "none"}, "notes_on_the_results": {"notes": ["The plasma frequency is 1.01 eV in the ab plane and 1.18 along c, with a root mean square of 1.07. On their own k-mesh, these sums have 0.084 states per eV and atom at the Fermi level.", "The resistivity times λ is 178 × 10⁻¹⁶ Ω m² in the ab plane and 140 along c, with a harmonic mean of 163.", "In this method it has few carriers, whose number rests on a slight overlap of the bands, so these figures are only rough."]}, "run_times": {"this_property": ["r²SCAN single point with band energies (11 atoms, 250 k-points, bands at 42 k-points): 23 s on 4 vCPUs (AMD EPYC).", "r²SCAN single point with band energies, 4 runs (11 atoms, 250 k-points): from 13 s (bands at 108 k-points) to 26 s (bands at 320 k-points) on 16 vCPUs (AMD EPYC), summing to 82 s.", "BoltzTraP2, band interpolation and Boltzmann transport, 3 runs (11 atoms, 3 bands): from 3 s (42 irreducible k-points) to 3 s (228 irreducible k-points) on 4 vCPUs (AMD EPYC), summing to 9 s.", "Together these used 24 vCPU-minutes."]}}